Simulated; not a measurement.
{"material": "amorphous La₀.₅Si₀.₅O₁.₅N₀.₁₇ on monolayer MoTe₂", "family": "amorphous insulators on monolayer channels", "design": {"channel": "MoTe2", "host": "Si", "guest": "La", "share": 0.5, "nitrogen": 0.1}, "what": "one cell of amorphous La₀.₅Si₀.₅O₁.₅N₀.₁₇", "formula": "La19N7O56Si19", "method": "Quenched from the melt with the learned potential PET-MAD, which also gave the vibrations, and relaxed with its cell in r²SCAN (our DFT code). The gap with vibrations is from one snapshot, so its difference from the gap at rest is noisy. A gap is at Γ. It passes over one filled level for every 20 anions, and up to as many empty ones that are spread over fewer than ten atoms. The optical permittivity is from r²SCAN in VASP.", "check_against_measurements": {"summary": "This method failed its check, against 20 barriers for holes by photoemission on MoS₂ and WS₂ of one or more layers. A change of insulator was 1.31 eV off (root mean square), where 0.5 was allowed and predicting no change gives 1.28. The values were 1.0 eV off, and the worst, one each of TiO₂ and ZnO, 2.5 eV. Three changes of channel on silica were 0.95 eV off, against 0.57. Six conduction edges by internal photoemission were from 0.4 eV too low to 1.4 eV too high. These figures are from before hydrogen was tethered to the anions in the melt. The channel's gap, which the barrier for electrons subtracts, is unchecked, as are the density, the permittivity and the bonds.", "properties": {}}, "caveats": ["By our own rule, a cell is partly crystallised if its cations' strongest Bragg peak is over half a perfect crystal's. Glassy ones have 0.15 to 0.4 of it, and some lie between.", "The hybrid's gaps of these glasses can miss those of real films by about 2 eV either way. Silica's is 9.9 eV against a measured 8.9 (Afanas'ev and Stesmans, 2000)."], "quench_ps": 13.8, "partly_crystallised": false, "density_g_cm3": 4.375, "optical_permittivity_zz": 3.197, "gap_ev": {"r2scan": 3.953, "hse06": 4.978, "dielectric_dependent_pbe0": 6.26, "dielectric_dependent_pbe0_with_vibrations": 6.249}, "cations": {"La": {"anions_around": 6.737, "median_bond_angstrom": 2.508}, "Si": {"anions_around": 4.0, "median_bond_angstrom": 1.641}}, "largest_force_left_ev_angstrom": 0.06, "structure_from_learned_potential": {"lattice_angstrom": [[11.633, 0.0, 0.0], [0.0, 11.633, 0.0], [0.0, 0.0, 11.633]], "sites_fractional": [["La", 0.884, 0.1482, 0.8179], ["La", 0.0303, 0.3244, 0.1189], ["O", 0.3854, 0.2966, 0.7106], ["Si", 0.0254, 0.7576, 0.8851], ["Si", 0.2207, 0.0475, 0.102], ["O", 0.7386, 0.3057, 0.8447], ["O", 0.5719, 0.942, 0.3216], ["Si", 0.7662, 0.5263, 0.1482], ["O", 0.3712, 0.4398, 0.5378], ["O", 0.0875, 0.0815, 0.7742], ["La", 0.1247, 0.7084, 0.1774], ["N", 0.002, 0.2641, 0.4771], ["O", 0.0743, 0.7007, 0.767], ["Si", 0.3398, 0.9836, 0.4564], ["Si", 0.4949, 0.0894, 0.0245], ["La", 0.3992, 0.2382, 0.2194], ["Si", 0.7921, 0.6223, 0.9099], ["O", 0.7576, 0.6545, 0.1934], ["O", 0.1711, 0.3319, 0.9569], ["O", 0.9112, 0.6914, 0.936], ["La", 0.7408, 0.4138, 0.6854], ["O", 0.6669, 0.0791, 0.7084], ["O", 0.1708, 0.1558, 0.1814], ["O", 0.5313, 0.2211, 0.0489], ["O", 0.1221, 0.7374, 0.9824], ["Si", 0.3452, 0.4226, 0.3962], ["O", 0.9086, 0.0661, 0.5777], ["N", 0.7784, 0.9652, 0.2184], ["La", 0.187, 0.5399, 0.6989], ["O", 0.8698, 0.7855, 0.357], ["Si", 0.6469, 0.0256, 0.2365], ["Si", 0.1104, 0.9797, 0.8696], ["N", 0.9883, 0.9003, 0.8817], ["Si", 0.1585, 0.5723, 0.4273], ["Si", 0.8815, 0.9479, 0.5051], ["O", 0.6259, 0.8802, 0.8151], ["O", 0.1162, 0.3358, 0.6845], ["O", 0.5201, 0.4835, 0.7002], ["N", 0.2848, 0.5524, 0.3563], ["Si", 0.2301, 0.4513, 0.0086], ["Si", 0.8941, 0.9003, 0.2794], ["O", 0.3587, 0.6527, 0.6929], ["O", 0.5314, 0.6719, 0.8211], ["O", 0.9118, 0.2317, 0.0048], ["La", 0.4522, 0.5531, 0.1826], ["O", 0.7819, 0.5193, 0.0036], ["O", 0.5538, 0.6781, 0.5819], ["O", 0.6241, 0.1587, 0.2763], ["O", 0.0488, 0.5983, 0.3449], ["O", 0.7399, 0.0442, 0.92], ["La", 0.604, 0.0777, 0.5136], ["O", 0.2632, 0.3112, 0.366], ["La", 0.1454, 0.1459, 0.3875], ["Si", 0.8849, 0.2008, 0.5361], ["O", 0.1331, 0.4543, 0.5035], ["O", 0.8708, 0.2617, 0.6613], ["La", 0.2328, 0.2213, 0.8045], ["O", 0.3158, 0.8669, 0.3819], ["N", 0.167, 0.6762, 0.5328], ["La", 0.8246, 0.8884, 0.0302], ["O", 0.7452, 0.9318, 0.4901], ["O", 0.3375, 0.4121, 0.0897], ["O", 0.2653, 0.5334, 0.9004], ["O", 0.7737, 0.5843, 0.7819], ["O", 0.4917, 0.8073, 0.9912], ["O", 0.2172, 0.0128, 0.5228], ["O", 0.4945, 0.7082, 0.3023], ["La", 0.6724, 0.7476, 0.3733], ["Si", 0.5846, 0.7758, 0.896], ["La", 0.4114, 0.8746, 0.1937], ["Si", 0.0381, 0.3707, 0.5701], ["O", 0.2179, 0.9026, 0.8217], ["O", 0.4418, 0.9611, 0.5464], ["O", 0.745, 0.5519, 0.4454], ["O", 0.9539, 0.9823, 0.3821], ["N", 0.4715, 0.4032, 0.326], ["O", 0.7018, 0.7247, 0.9544], ["O", 0.9442, 0.4688, 0.6092], ["O", 0.9437, 0.8435, 0.5727], ["O", 0.1482, 0.058, 0.9805], ["La", 0.3111, 0.7357, 0.9154], ["La", 0.7185, 0.295, 0.031], ["La", 0.1316, 0.857, 0.6294], ["Si", 0.4968, 0.6234, 0.6942], ["O", 0.5701, 0.3156, 0.5627], ["O", 0.2103, 0.9229, 0.1613], ["O", 0.5818, 0.0074, 0.1067], ["O", 0.9713, 0.8606, 0.1703], ["N", 0.3626, 0.0669, 0.0755], ["O", 0.1267, 0.5031, 0.0894], ["La", 0.6709, 0.3758, 0.368], ["La", 0.9164, 0.6398, 0.4972], ["O", 0.5144, 0.0599, 0.8886], ["La", 0.3785, 0.7044, 0.4758], ["O", 0.7665, 0.2135, 0.4666], ["Si", 0.461, 0.3741, 0.626], ["Si", 0.6351, 0.0208, 0.8277], ["O", 0.3166, 0.702, 0.1155], ["O", 0.3586, 0.0891, 0.3665], ["O", 0.8563, 0.4249, 0.1877], ["O", 0.6429, 0.4571, 0.1654]]}, "structure_after_r2scan": {"lattice_angstrom": [[11.802, 0.308, 0.199], [0.308, 11.128, -0.216], [0.199, -0.216, 12.058]], "sites_fractional": [["La", 0.8495, 0.1159, 0.7911], ["La", 0.0346, 0.317, 0.9946], ["O", 0.3733, 0.3465, 0.6868], ["Si", 0.0448, 0.7855, 0.8877], ["Si", 0.2069, 0.0765, 0.1082], ["O", 0.777, 0.2923, 0.8702], ["O", 0.5683, 0.9787, 0.3488], ["Si", 0.7363, 0.5149, 0.1457], ["O", 0.3886, 0.453, 0.499], ["O", 0.0639, 0.1593, 0.8344], ["La", 0.1276, 0.6914, 0.167], ["N", 0.9801, 0.2534, 0.4901], ["O", 0.1017, 0.714, 0.7789], ["Si", 0.303, 0.0237, 0.5213], ["Si", 0.4803, 0.0468, 0.0338], ["La", 0.3862, 0.2798, 0.1605], ["Si", 0.8747, 0.5961, 0.9595], ["O", 0.6638, 0.6203, 0.2156], ["O", 0.2129, 0.3666, 0.8915], ["O", 0.936, 0.7226, 0.9474], ["La", 0.7777, 0.4384, 0.7521], ["O", 0.6563, 0.0341, 0.742], ["O", 0.1846, 0.2222, 0.1338], ["O", 0.5158, 0.1836, 0.0243], ["O", 0.1345, 0.7929, 0.9863], ["Si", 0.3565, 0.4334, 0.3637], ["O", 0.8897, 0.0506, 0.5845], ["N", 0.7684, 0.9517, 0.2168], ["La", 0.2183, 0.5315, 0.7189], ["O", 0.8383, 0.7515, 0.3373], ["Si", 0.6404, 0.0251, 0.2406], ["Si", 0.1051, 0.0241, 0.8748], ["N", 0.9989, 0.9291, 0.8535], ["Si", 0.1505, 0.5765, 0.4247], ["Si", 0.8645, 0.9265, 0.5102], ["O", 0.6803, 0.8284, 0.8498], ["O", 0.131, 0.3502, 0.6432], ["O", 0.5567, 0.4666, 0.6359], ["N", 0.2706, 0.5579, 0.3434], ["Si", 0.2483, 0.4767, 0.9776], ["Si", 0.8734, 0.875, 0.2825], ["O", 0.3924, 0.6378, 0.6923], ["O", 0.6123, 0.629, 0.7637], ["O", 0.9009, 0.1787, 0.0418], ["La", 0.474, 0.5952, 0.1525], ["O", 0.8539, 0.5676, 0.0893], ["O", 0.5545, 0.6919, 0.5585], ["O", 0.6356, 0.1711, 0.2329], ["O", 0.0586, 0.6478, 0.348], ["O", 0.7299, 0.0349, 0.9421], ["La", 0.5967, 0.069, 0.5465], ["O", 0.2867, 0.311, 0.3452], ["La", 0.1452, 0.1787, 0.3665], ["Si", 0.8617, 0.1917, 0.5346], ["O", 0.08, 0.4521, 0.4527], ["O", 0.8101, 0.2555, 0.6518], ["La", 0.2475, 0.1968, 0.7265], ["O", 0.2864, 0.8796, 0.5142], ["N", 0.1708, 0.6505, 0.5494], ["La", 0.8994, 0.9736, 0.0545], ["O", 0.7316, 0.9043, 0.509], ["O", 0.3546, 0.4451, 0.0561], ["O", 0.2793, 0.5903, 0.9037], ["O", 0.9345, 0.4828, 0.8908], ["O", 0.5269, 0.7046, 0.965], ["O", 0.1797, 0.085, 0.5654], ["O", 0.4609, 0.7415, 0.3157], ["La", 0.6471, 0.7425, 0.3828], ["Si", 0.6349, 0.6994, 0.8818], ["La", 0.3801, 0.9191, 0.2544], ["Si", 0.0278, 0.3749, 0.5588], ["O", 0.2238, 0.9798, 0.8119], ["O", 0.3973, 0.0646, 0.6067], ["O", 0.7348, 0.5416, 0.4378], ["O", 0.9224, 0.9545, 0.3887], ["N", 0.4751, 0.4217, 0.2803], ["O", 0.749, 0.6176, 0.9087], ["O", 0.9311, 0.4681, 0.6208], ["O", 0.9341, 0.8152, 0.5644], ["O", 0.1168, 0.0446, 0.0112], ["La", 0.3315, 0.7958, 0.9376], ["La", 0.7062, 0.2554, 0.0531], ["La", 0.113, 0.8468, 0.6285], ["Si", 0.5263, 0.6119, 0.6632], ["O", 0.535, 0.2694, 0.5216], ["O", 0.1778, 0.013, 0.224], ["O", 0.5503, 0.9824, 0.1363], ["O", 0.9761, 0.8482, 0.1897], ["N", 0.3433, 0.0334, 0.071], ["O", 0.1336, 0.5049, 0.0583], ["La", 0.663, 0.3578, 0.3691], ["La", 0.9015, 0.6132, 0.4719], ["O", 0.5118, 0.9735, 0.9149], ["La", 0.3656, 0.6876, 0.4841], ["O", 0.7557, 0.1798, 0.4548], ["Si", 0.4619, 0.3742, 0.5889], ["Si", 0.6422, 0.9707, 0.859], ["O", 0.3183, 0.7534, 0.1227], ["O", 0.3226, 0.0661, 0.3956], ["O", 0.7774, 0.3945, 0.2085], ["O", 0.6469, 0.4647, 0.0565]]}, "run_times": ["r²SCAN and HSE06 on the channel in our DFT code, 2 runs (3 to 12 atoms): 17 to 235 s each on 16 vCPUs (AMD EPYC, Intel Xeon).", "melt, quench and vibrations of the glass with PET-MAD, 6 runs (101 atoms): 1,865 to 2,825 s each on 4 vCPUs (AMD EPYC).", "r²SCAN relaxation of the glass in our DFT code, 6 runs (101 atoms): 283 to 578 s each on 16 vCPUs (AMD EPYC, Intel Xeon).", "levels of the glass in our DFT code, once with HSE06 and twice with dielectric-dependent PBE0, 6 runs (101 atoms): 199 to 437 s each on 16 vCPUs (AMD EPYC, Intel Xeon).", "melt and quench of the film with PET-MAD, 16 runs (156 atoms): 2,426 to 2,718 s each on 4 vCPUs (AMD EPYC).", "relaxation of the sheet on the film with PET-MAD and D3, 16 runs (192 atoms): 566 to 838 s each on 4 vCPUs (AMD EPYC).", "r²SCAN+rVV10 relaxation of the stack in our DFT code, 16 runs (192 atoms): 123 to 572 s each on 16 vCPUs (AMD EPYC, Intel Xeon)."]}